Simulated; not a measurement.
{"material": "amorphous Ta₂O₅ on InAlAs₂", "family": "amorphous insulators on silicon, germanium and other cubic channels", "design": {"channel": "InAlAs2", "host": "Ta", "guest": null, "share": 0.3, "nitrogen": 0}, "what": "one periodic stack of amorphous Ta₂O₅ and InAlAs₂(001), with two interfaces", "formula": "Al24In24Ta38As40O107", "method": "A stack is periodic, with two abrupt interfaces on InAlAs₂(001), and has no native oxide, interlayer, hydrogen or fixed charge. Both of the channel's faces end in Al and In. The insulator has just enough extra anions to take the electrons of the faces' cut bonds. The channel is an unstrained, ordered cell of eight atoms, and not a random alloy. The insulator was melted and quenched between the faces by the learned potential PET-MAD, with every mass set to 25 u, under restraints that keep the channel whole, its back bonds free of anions, the anions apart and the film unpolarised. Then r²SCAN relaxed it for up to about eight steps at one k-point, with the channel's inner planes held, and lined up the two sides by the potentials at their atoms. The insulator's edges are medians over 6 cells of the glass alone, which PET-MAD quenched and r²SCAN relaxed. They are from PBE0 with 1/ε∞ of exact exchange, in one snapshot of PET-MAD's zero-point and 300 K vibrations. The channel's edges are HSE06's at r²SCAN's lattice, with the valence edge raised as spin–orbit coupling raises r²SCAN's. The code is our DFT code, but for the channel's lattice and spin–orbit shift and the glass's ε∞, which are VASP's.", "check_against_measurements": {"summary": "This method failed its check, against internal photoemission from one group on 12 channels and photoemission from seven groups on silicon. Between channels, a change in the insulator's conduction edge over the channel's valence edge was 0.68 eV off (root mean square), where 0.5 was allowed and predicting no change gives 0.70. A change of insulator was 0.69 eV off for electrons, against 0.64, and 0.87 for holes, against 0.92. Without silica, both were about twice as far off as predicting no change. Against internal photoemission, the conduction edges of insulators other than silica lay 0.5 eV too low on silicon, on average, and 0.5 eV too high on germanium. Barriers for holes were 0.7 eV too high on average, and Al₂O₃'s and HfO₂'s on silicon 0.9 to 2.3 eV too high. Nine of the alloy channels weren't compared, SiGe among them. The channel's gap, which the barrier for electrons subtracts, is unchecked, as are the density, the permittivity and the bonds.", "properties": {}}, "caveats": ["The potential feels no long-range field, and it sets where the ions near the interface end up, and so the interface's dipole. Melting eight pairs again in r²SCAN moved their mean barriers by up to 0.7 eV, and the standard errors leave that out.", "A stack has a gap if r²SCAN gives it over 0.3 eV at its one k-point. The others are averaged in, and the mean is unsound if they are the majority.", "By our own rule, a cell is partly crystallised if its cations' strongest Bragg peak is over half a perfect crystal's. Glassy ones have 0.15 to 0.4 of it, and some lie between.", "The hybrid's gaps of these glasses can miss those of real films by about 2 eV either way. Silica's is 9.9 eV against a measured 8.9 (Afanas'ev and Stesmans, 2000)."], "this_stack": {"electron_barrier_ev": 1.077, "hole_barrier_ev": 3.241, "r2scan_gap_at_one_k_point_ev": 1.859}, "mean_of_all_stacks": {"electron_barrier_ev": 0.984, "hole_barrier_ev": 3.334, "percent_with_a_gap": 100.0}, "partly_crystallised": false, "strongest_bragg_peak_of_the_cations": 0.243, "mean_atom_of_the_channel_faces": {"bonds_to_insulator_anions": 2.188, "bonds_to_insulator_cations": 0.125, "bonds_along_the_face": 0.0, "share_with_under_four_bonds": 0.0}, "largest_force_left_ev_angstrom": 0.367, "quench_ps": 13.8, "structure_from_learned_potential": {"lattice_angstrom": [[11.771, 0.0, 0.0], [0.0, 11.771, 0.0], [0.0, 0.0, 32.47]], "sites_fractional": [["Al", 0.0208, 0.0248, 0.4472], ["In", 0.2275, 0.229, 0.4574], ["Al", 0.9816, 0.4786, 0.4414], ["In", 0.2597, 0.736, 0.4569], ["Al", 0.5484, 0.0208, 0.4548], ["In", 0.7504, 0.2541, 0.452], ["Al", 0.5254, 0.5096, 0.4557], ["In", 0.7227, 0.7405, 0.4562], ["As", 0.122, 0.367, 0.4048], ["As", 0.3974, 0.1322, 0.4147], ["As", 0.122, 0.8668, 0.4106], ["As", 0.3908, 0.6161, 0.4086], ["As", 0.6159, 0.3772, 0.4075], ["As", 0.8891, 0.137, 0.4033], ["As", 0.6095, 0.8725, 0.4056], ["As", 0.8717, 0.6309, 0.4074], ["Al", 0.0034, 0.2528, 0.3598], ["In", 0.2581, 0.0026, 0.3669], ["Al", 0.0008, 0.7511, 0.3639], ["In", 0.252, 0.4995, 0.3624], ["Al", 0.4975, 0.2507, 0.3637], ["In", 0.7527, 0.0012, 0.3633], ["Al", 0.4957, 0.7479, 0.3622], ["In", 0.7483, 0.5002, 0.3613], ["As", 0.1142, 0.125, 0.3172], ["As", 0.3858, 0.375, 0.3172], ["As", 0.1142, 0.625, 0.3172], ["As", 0.3858, 0.875, 0.3172], ["As", 0.6142, 0.125, 0.3172], ["As", 0.8858, 0.375, 0.3172], ["As", 0.6142, 0.625, 0.3172], ["As", 0.8858, 0.875, 0.3172], ["Al", 0.0, 0.0, 0.2719], ["In", 0.25, 0.25, 0.2719], ["Al", 0.0, 0.5, 0.2719], ["In", 0.25, 0.75, 0.2719], ["Al", 0.5, 0.0, 0.2719], ["In", 0.75, 0.25, 0.2719], ["Al", 0.5, 0.5, 0.2719], ["In", 0.75, 0.75, 0.2719], ["As", 0.1142, 0.375, 0.2266], ["As", 0.3858, 0.125, 0.2266], ["As", 0.1142, 0.875, 0.2266], ["As", 0.3858, 0.625, 0.2266], ["As", 0.6142, 0.375, 0.2266], ["As", 0.8858, 0.125, 0.2266], ["As", 0.6142, 0.875, 0.2266], ["As", 0.8858, 0.625, 0.2266], ["Al", 0.0, 0.25, 0.1813], ["In", 0.25, 0.0, 0.1813], ["Al", 0.0, 0.75, 0.1813], ["In", 0.25, 0.5, 0.1813], ["Al", 0.5, 0.25, 0.1813], ["In", 0.75, 0.0, 0.1813], ["Al", 0.5, 0.75, 0.1813], ["In", 0.75, 0.5, 0.1813], ["As", 0.1142, 0.125, 0.1359], ["As", 0.3858, 0.375, 0.1359], ["As", 0.1142, 0.625, 0.1359], ["As", 0.3858, 0.875, 0.1359], ["As", 0.6142, 0.125, 0.1359], ["As", 0.8858, 0.375, 0.1359], ["As", 0.6142, 0.625, 0.1359], ["As", 0.8858, 0.875, 0.1359], ["Al", 0.002, 0.0031, 0.091], ["In", 0.2496, 0.2494, 0.0911], ["Al", 0.9944, 0.5094, 0.0893], ["In", 0.2422, 0.7553, 0.0892], ["Al", 0.5033, 0.996, 0.0907], ["In", 0.7531, 0.2493, 0.0899], ["Al", 0.4995, 0.5018, 0.0934], ["In", 0.7491, 0.7516, 0.0886], ["As", 0.1306, 0.3963, 0.0482], ["As", 0.3823, 0.1156, 0.0473], ["As", 0.0933, 0.8708, 0.0457], ["As", 0.3995, 0.637, 0.0514], ["As", 0.6137, 0.3804, 0.0481], ["As", 0.9001, 0.1371, 0.0434], ["As", 0.6098, 0.8749, 0.0408], ["As", 0.8839, 0.6337, 0.0393], ["Al", 0.0116, 0.2868, 0.0031], ["In", 0.2494, 0.9759, 0.0059], ["Al", 0.9866, 0.7426, 0.9785], ["In", 0.2989, 0.4927, 0.0049], ["Al", 0.481, 0.2629, 0.0093], ["In", 0.7779, 0.9825, 0.0065], ["Al", 0.4832, 0.7571, 0.9914], ["In", 0.707, 0.5387, 0.0022], ["O", 0.7451, 0.1469, 0.6253], ["Ta", 0.519, 0.9654, 0.5561], ["Ta", 0.039, 0.01, 0.6472], ["O", 0.991, 0.154, 0.6304], ["Ta", 0.3267, 0.9939, 0.62], ["O", 0.3668, 0.6346, 0.5644], ["O", 0.1581, 0.8612, 0.7488], ["O", 0.5149, 0.4486, 0.9212], ["O", 0.4633, 0.4272, 0.4951], ["O", 0.8672, 0.3027, 0.9077], ["O", 0.8827, 0.9922, 0.6769], ["O", 0.8988, 0.7316, 0.5242], ["O", 0.8562, 0.6445, 0.8637], ["O", 0.2655, 0.1289, 0.7268], ["Ta", 0.8962, 0.4594, 0.9298], ["O", 0.3056, 0.9086, 0.6732], ["O", 0.3054, 0.2695, 0.9114], ["O", 0.8323, 0.1563, 0.5343], ["Ta", 0.6382, 0.6728, 0.7497], ["O", 0.5681, 0.2763, 0.5729], ["O", 0.9082, 0.9723, 0.4763], ["O", 0.366, 0.5773, 0.7907], ["Ta", 0.1772, 0.3708, 0.5602], ["O", 0.9553, 0.9714, 0.7946], ["O", 0.7239, 0.3249, 0.5129], ["O", 0.1319, 0.5287, 0.5593], ["O", 0.9244, 0.0483, 0.8954], ["O", 0.7818, 0.5893, 0.7349], ["Ta", 0.2748, 0.7463, 0.9383], ["O", 0.7085, 0.8661, 0.5017], ["Ta", 0.7795, 0.131, 0.6869], ["O", 0.5076, 0.9545, 0.6228], ["O", 0.4242, 0.3891, 0.8309], ["O", 0.4621, 0.7632, 0.9348], ["O", 0.1196, 0.2886, 0.6987], ["O", 0.688, 0.7585, 0.7007], ["O", 0.7928, 0.8947, 0.8495], ["Ta", 0.9095, 0.8037, 0.5784], ["Ta", 0.4491, 0.4345, 0.7768], ["Ta", 0.8809, 0.3648, 0.5287], ["O", 0.9586, 0.5337, 0.7867], ["Ta", 0.2801, 0.6265, 0.835], ["O", 0.3933, 0.1145, 0.6526], ["O", 0.2472, 0.7736, 0.8176], ["O", 0.2877, 0.8612, 0.8959], ["O", 0.5246, 0.0837, 0.8009], ["Ta", 0.5317, 0.0468, 0.6736], ["O", 0.9231, 0.6483, 0.6049], ["O", 0.5492, 0.8034, 0.5603], ["O", 0.1737, 0.0321, 0.6145], ["O", 0.1936, 0.6957, 0.5149], ["O", 0.7468, 0.0154, 0.9451], ["Ta", 0.7354, 0.7378, 0.8586], ["Ta", 0.2287, 0.7088, 0.5762], ["Ta", 0.0289, 0.6305, 0.5246], ["O", 0.9788, 0.8157, 0.9027], ["O", 0.0704, 0.7654, 0.5642], ["O", 0.9437, 0.7773, 0.7634], ["O", 0.7515, 0.5007, 0.9393], ["O", 0.5986, 0.6195, 0.4842], ["O", 0.5741, 0.6339, 0.9752], ["Ta", 0.915, 0.1939, 0.8705], ["Ta", 0.2266, 0.2754, 0.7479], ["O", 0.3844, 0.048, 0.5681], ["O", 0.7712, 0.8097, 0.6164], ["O", 0.3397, 0.8266, 0.9881], ["O", 0.6967, 0.707, 0.8012], ["Ta", 0.1807, 0.1753, 0.921], ["O", 0.1081, 0.3416, 0.7784], ["O", 0.0964, 0.2376, 0.9627], ["O", 0.3317, 0.3905, 0.7377], ["O", 0.1609, 0.6547, 0.6281], ["Ta", 0.0171, 0.614, 0.6494], ["O", 0.6781, 0.0866, 0.4706], ["O", 0.9942, 0.4862, 0.8785], ["O", 0.1785, 0.6617, 0.8917], ["O", 0.1241, 0.0994, 0.4701], ["O", 0.3432, 0.4004, 0.5774], ["O", 0.6808, 0.9711, 0.6777], ["O", 0.5412, 0.2148, 0.9623], ["Ta", 0.0178, 0.6737, 0.8848], ["Ta", 0.034, 0.4319, 0.8193], ["O", 0.0311, 0.3176, 0.541], ["O", 0.8655, 0.9457, 0.5595], ["O", 0.1433, 0.3101, 0.6131], ["Ta", 0.4988, 0.6768, 0.532], ["O", 0.9007, 0.3775, 0.4681], ["O", 0.7976, 0.0971, 0.7455], ["O", 0.4091, 0.7464, 0.4945], ["O", 0.3918, 0.6254, 0.8754], ["O", 0.2203, 0.0419, 0.9456], ["O", 0.4862, 0.9754, 0.5005], ["O", 0.8778, 0.2567, 0.6843], ["O", 0.5182, 0.2316, 0.8757], ["O", 0.9952, 0.8676, 0.6258], ["Ta", 0.7876, 0.0019, 0.5101], ["O", 0.112, 0.0088, 0.6965], ["O", 0.0529, 0.5849, 0.7081], ["O", 0.6157, 0.6375, 0.8772], ["O", 0.9322, 0.3942, 0.9798], ["O", 0.515, 0.7755, 0.755], ["Ta", 0.5078, 0.6128, 0.9174], ["O", 0.0815, 0.1916, 0.8759], ["Ta", 0.4451, 0.2096, 0.8223], ["O", 0.7966, 0.1326, 0.8346], ["O", 0.2973, 0.2259, 0.7972], ["O", 0.2443, 0.3062, 0.5143], ["Ta", 0.7921, 0.8431, 0.6703], ["O", 0.8946, 0.8631, 0.9719], ["O", 0.9107, 0.5172, 0.5345], ["O", 0.6751, 0.9276, 0.7789], ["Ta", 0.803, 0.0137, 0.7964], ["O", 0.9093, 0.7218, 0.6824], ["Ta", 0.5099, 0.9282, 0.7803], ["O", 0.5656, 0.5309, 0.7539], ["O", 0.4667, 0.8739, 0.8327], ["Ta", 0.0242, 0.3003, 0.6547], ["O", 0.8189, 0.337, 0.5846], ["O", 0.5172, 0.2875, 0.7747], ["Ta", 0.4828, 0.4001, 0.5517], ["Ta", 0.0741, 0.8544, 0.7977], ["O", 0.9625, 0.6162, 0.9424], ["O", 0.0433, 0.7218, 0.8295], ["Ta", 0.9301, 0.6367, 0.7408], ["O", 0.3849, 0.3507, 0.9826], ["Ta", 0.8394, 0.9185, 0.9162], ["O", 0.9894, 0.4572, 0.6448], ["O", 0.3503, 0.0819, 0.855], ["O", 0.6495, 0.0534, 0.5558], ["O", 0.558, 0.5328, 0.5626], ["O", 0.6203, 0.1739, 0.6907], ["O", 0.4671, 0.9878, 0.7212], ["Ta", 0.4629, 0.3003, 0.9237], ["O", 0.3372, 0.9536, 0.7788], ["O", 0.1336, 0.754, 0.9646], ["Ta", 0.2621, 0.9692, 0.7241], ["O", 0.1502, 0.9615, 0.8313], ["O", 0.1756, 0.5037, 0.8316], ["O", 0.2964, 0.842, 0.5915], ["O", 0.939, 0.3053, 0.8279], ["O", 0.3313, 0.5968, 0.9521], ["Ta", 0.7223, 0.213, 0.5739], ["O", 0.7309, 0.7956, 0.9138], ["O", 0.0539, 0.5802, 0.4714], ["Ta", 0.3104, 0.9325, 0.8442]]}, "structure_after_r2scan": {"lattice_angstrom": [[11.771, 0.0, 0.0], [0.0, 11.771, 0.0], [0.0, 0.0, 32.47]], "sites_fractional": [["Al", 0.0226, 0.023, 0.4479], ["In", 0.2354, 0.2242, 0.4609], ["Al", 0.9802, 0.4745, 0.4395], ["In", 0.2499, 0.728, 0.4574], ["Al", 0.5471, 0.0119, 0.4536], ["In", 0.7479, 0.2468, 0.45], ["Al", 0.5161, 0.5057, 0.4527], ["In", 0.7176, 0.728, 0.4566], ["As", 0.126, 0.3608, 0.407], ["As", 0.3982, 0.1281, 0.4148], ["As", 0.1207, 0.8644, 0.4113], ["As", 0.3859, 0.6178, 0.4073], ["As", 0.6145, 0.3733, 0.4068], ["As", 0.8905, 0.133, 0.4036], ["As", 0.6122, 0.8654, 0.4054], ["As", 0.8702, 0.628, 0.407], ["Al", 0.0039, 0.2525, 0.3603], ["In", 0.2568, 0.0005, 0.3668], ["Al", 0.9994, 0.7502, 0.3636], ["In", 0.2491, 0.4965, 0.3622], ["Al", 0.4963, 0.2486, 0.3631], ["In", 0.7518, 0.9987, 0.3631], ["Al", 0.4944, 0.7469, 0.3615], ["In", 0.7464, 0.4978, 0.3608], ["As", 0.1142, 0.125, 0.3172], ["As", 0.3858, 0.375, 0.3172], ["As", 0.1142, 0.625, 0.3172], ["As", 0.3858, 0.875, 0.3172], ["As", 0.6142, 0.125, 0.3172], ["As", 0.8858, 0.375, 0.3172], ["As", 0.6142, 0.625, 0.3172], ["As", 0.8858, 0.875, 0.3172], ["Al", 0.0, 0.0, 0.2719], ["In", 0.25, 0.25, 0.2719], ["Al", 0.0, 0.5, 0.2719], ["In", 0.25, 0.75, 0.2719], ["Al", 0.5, 0.0, 0.2719], ["In", 0.75, 0.25, 0.2719], ["Al", 0.5, 0.5, 0.2719], ["In", 0.75, 0.75, 0.2719], ["As", 0.1142, 0.375, 0.2266], ["As", 0.3858, 0.125, 0.2266], ["As", 0.1142, 0.875, 0.2266], ["As", 0.3858, 0.625, 0.2266], ["As", 0.6142, 0.375, 0.2266], ["As", 0.8858, 0.125, 0.2266], ["As", 0.6142, 0.875, 0.2266], ["As", 0.8858, 0.625, 0.2266], ["Al", 0.0, 0.25, 0.1813], ["In", 0.25, 0.0, 0.1813], ["Al", 0.0, 0.75, 0.1813], ["In", 0.25, 0.5, 0.1813], ["Al", 0.5, 0.25, 0.1813], ["In", 0.75, 0.0, 0.1813], ["Al", 0.5, 0.75, 0.1813], ["In", 0.75, 0.5, 0.1813], ["As", 0.1142, 0.125, 0.1359], ["As", 0.3858, 0.375, 0.1359], ["As", 0.1142, 0.625, 0.1359], ["As", 0.3858, 0.875, 0.1359], ["As", 0.6142, 0.125, 0.1359], ["As", 0.8858, 0.375, 0.1359], ["As", 0.6142, 0.625, 0.1359], ["As", 0.8858, 0.875, 0.1359], ["Al", 0.0026, 0.0018, 0.0916], ["In", 0.2512, 0.2482, 0.091], ["Al", 0.9964, 0.5028, 0.0887], ["In", 0.2424, 0.7556, 0.0902], ["Al", 0.5009, 0.9959, 0.091], ["In", 0.7531, 0.2506, 0.0904], ["Al", 0.4991, 0.5006, 0.0925], ["In", 0.7489, 0.7494, 0.0892], ["As", 0.1267, 0.3855, 0.0453], ["As", 0.3824, 0.1146, 0.0461], ["As", 0.0885, 0.8641, 0.047], ["As", 0.3959, 0.6357, 0.0502], ["As", 0.6094, 0.3746, 0.0467], ["As", 0.9021, 0.1379, 0.0445], ["As", 0.5979, 0.8633, 0.0423], ["As", 0.8735, 0.6213, 0.0397], ["Al", 0.0127, 0.2743, 0.9977], ["In", 0.2429, 0.9741, 0.0086], ["Al", 0.9714, 0.7246, 0.9816], ["In", 0.2904, 0.4912, 0.0046], ["Al", 0.4792, 0.2597, 0.006], ["In", 0.7609, 0.9898, 0.0172], ["Al", 0.4685, 0.7517, 0.988], ["In", 0.6876, 0.5384, 0.0004], ["O", 0.7194, 0.1504, 0.6208], ["Ta", 0.5144, 0.9495, 0.5549], ["Ta", 0.0182, 0.0007, 0.6429], ["O", 0.9707, 0.1456, 0.6264], ["Ta", 0.3073, 0.9828, 0.6161], ["O", 0.3559, 0.6263, 0.5676], ["O", 0.138, 0.8539, 0.7463], ["O", 0.4922, 0.4522, 0.9159], ["O", 0.442, 0.4183, 0.4868], ["O", 0.8531, 0.2924, 0.9082], ["O", 0.8571, 0.9922, 0.6705], ["O", 0.8836, 0.7099, 0.5237], ["O", 0.8378, 0.6588, 0.8556], ["O", 0.2303, 0.1302, 0.7258], ["Ta", 0.8804, 0.4465, 0.9296], ["O", 0.2897, 0.9105, 0.6724], ["O", 0.2832, 0.2715, 0.9157], ["O", 0.8306, 0.1414, 0.5323], ["Ta", 0.595, 0.693, 0.7445], ["O", 0.5514, 0.2599, 0.5605], ["O", 0.9083, 0.963, 0.4749], ["O", 0.298, 0.5791, 0.7836], ["Ta", 0.1779, 0.3621, 0.5619], ["O", 0.9421, 0.9645, 0.7835], ["O", 0.729, 0.3114, 0.5122], ["O", 0.133, 0.5187, 0.5586], ["O", 0.8907, 0.0394, 0.8982], ["O", 0.7373, 0.5978, 0.7349], ["Ta", 0.2539, 0.744, 0.9394], ["O", 0.7067, 0.8533, 0.5026], ["Ta", 0.7519, 0.1301, 0.6824], ["O", 0.4896, 0.9483, 0.6216], ["O", 0.412, 0.421, 0.8212], ["O", 0.4404, 0.7633, 0.9316], ["O", 0.0856, 0.2839, 0.6946], ["O", 0.6536, 0.7695, 0.6966], ["O", 0.7713, 0.8871, 0.8309], ["Ta", 0.8889, 0.7873, 0.5773], ["Ta", 0.3999, 0.4637, 0.7657], ["Ta", 0.8908, 0.3454, 0.5267], ["O", 0.9183, 0.5224, 0.7848], ["Ta", 0.2338, 0.6291, 0.8355], ["O", 0.3708, 0.1123, 0.6461], ["O", 0.2332, 0.779, 0.8153], ["O", 0.2608, 0.8525, 0.8946], ["O", 0.4861, 0.1082, 0.7982], ["Ta", 0.5048, 0.0487, 0.6713], ["O", 0.886, 0.6417, 0.6092], ["O", 0.541, 0.7876, 0.56], ["O", 0.1534, 0.0201, 0.6101], ["O", 0.1807, 0.696, 0.5175], ["O", 0.7315, 0.0109, 0.9555], ["Ta", 0.7131, 0.7474, 0.8514], ["Ta", 0.2144, 0.6907, 0.5781], ["Ta", 0.0208, 0.6181, 0.5239], ["O", 0.9561, 0.8141, 0.8986], ["O", 0.0487, 0.7408, 0.5672], ["O", 0.9168, 0.7602, 0.7703], ["O", 0.7369, 0.4885, 0.94], ["O", 0.5906, 0.6094, 0.4838], ["O", 0.5583, 0.633, 0.97], ["Ta", 0.9032, 0.1825, 0.871], ["Ta", 0.1894, 0.2797, 0.7434], ["O", 0.3699, 0.0208, 0.5635], ["O", 0.7468, 0.8114, 0.6127], ["O", 0.325, 0.8198, 0.9881], ["O", 0.6486, 0.7106, 0.798], ["Ta", 0.1796, 0.15, 0.9155], ["O", 0.0734, 0.3432, 0.7742], ["O", 0.0815, 0.2124, 0.9567], ["O", 0.2866, 0.3971, 0.7287], ["O", 0.1388, 0.6409, 0.6304], ["Ta", 0.9919, 0.6107, 0.6504], ["O", 0.677, 0.0766, 0.4699], ["O", 0.9592, 0.4884, 0.8766], ["O", 0.1531, 0.6558, 0.8931], ["O", 0.1238, 0.0993, 0.472], ["O", 0.3305, 0.395, 0.5833], ["O", 0.6561, 0.9756, 0.6754], ["O", 0.5285, 0.2142, 0.9568], ["Ta", 0.9905, 0.669, 0.8845], ["Ta", 0.0054, 0.4306, 0.8184], ["O", 0.0483, 0.3047, 0.5305], ["O", 0.8665, 0.9336, 0.5579], ["O", 0.1203, 0.3042, 0.6105], ["Ta", 0.4882, 0.6581, 0.5327], ["O", 0.8966, 0.3762, 0.4669], ["O", 0.7795, 0.0989, 0.739], ["O", 0.3966, 0.7264, 0.4959], ["O", 0.3639, 0.6251, 0.869], ["O", 0.2177, 0.03, 0.9483], ["O", 0.4864, 0.9608, 0.4991], ["O", 0.849, 0.2599, 0.6787], ["O", 0.4758, 0.2465, 0.8689], ["O", 0.973, 0.8529, 0.626], ["Ta", 0.7865, 0.9895, 0.5083], ["O", 0.0884, 0.9992, 0.6926], ["O", 0.0105, 0.5757, 0.7084], ["O", 0.598, 0.6463, 0.8757], ["O", 0.9326, 0.3884, 0.9786], ["O", 0.4769, 0.7981, 0.7533], ["Ta", 0.4826, 0.6149, 0.9119], ["O", 0.0615, 0.1711, 0.8741], ["Ta", 0.4212, 0.2488, 0.8122], ["O", 0.7946, 0.1242, 0.8297], ["O", 0.2692, 0.2406, 0.7952], ["O", 0.2815, 0.2935, 0.5204], ["Ta", 0.7689, 0.8451, 0.6665], ["O", 0.8821, 0.8456, 0.9754], ["O", 0.9185, 0.4967, 0.5382], ["O", 0.641, 0.9518, 0.7734], ["Ta", 0.7915, 0.01, 0.7906], ["O", 0.8771, 0.7277, 0.6852], ["Ta", 0.4805, 0.9511, 0.78], ["O", 0.5081, 0.5589, 0.7401], ["O", 0.4404, 0.9022, 0.8335], ["Ta", 0.9909, 0.2952, 0.6502], ["O", 0.8277, 0.3156, 0.5819], ["O", 0.4778, 0.3131, 0.7628], ["Ta", 0.445, 0.3708, 0.5429], ["Ta", 0.0563, 0.8394, 0.7949], ["O", 0.9428, 0.613, 0.9409], ["O", 0.0516, 0.6914, 0.8267], ["Ta", 0.8887, 0.6306, 0.7415], ["O", 0.3844, 0.3549, 0.9822], ["Ta", 0.823, 0.9151, 0.9263], ["O", 0.9701, 0.4549, 0.6418], ["O", 0.2749, 0.078, 0.868], ["O", 0.6452, 0.0404, 0.5543], ["O", 0.5264, 0.5023, 0.5547], ["O", 0.5936, 0.1761, 0.6866], ["O", 0.4341, 0.0044, 0.7204], ["Ta", 0.4411, 0.3034, 0.922], ["O", 0.3032, 0.9676, 0.7793], ["O", 0.1146, 0.7442, 0.9665], ["Ta", 0.2381, 0.9706, 0.7227], ["O", 0.1118, 0.946, 0.8322], ["O", 0.1503, 0.485, 0.8345], ["O", 0.2754, 0.8264, 0.5946], ["O", 0.9214, 0.3022, 0.8301], ["O", 0.3137, 0.5955, 0.95], ["Ta", 0.7107, 0.2055, 0.567], ["O", 0.7093, 0.8211, 0.9048], ["O", 0.0534, 0.5743, 0.4706], ["Ta", 0.2774, 0.9331, 0.8449]]}, "definitions": "The barrier for holes is the channel's valence edge less the insulator's, and that for electrons is the insulator's conduction edge less the channel's. By our own rule, the glass's valence edge passes over one filled level for every 20 anions, which in oxides usually puts it 0.2 to 0.7 eV under the highest, and with nitrogen can put it further. Its conduction edge passes over up to as many empty levels that are spread over fewer than ten atoms.", "run_times": ["r²SCAN and HSE06 on the channel's crystal in our DFT code (8 atoms): 322 s on 16 vCPUs (Intel Xeon).", "melt, quench and vibrations of the glass with PET-MAD, 6 runs (98 atoms): 900 to 1,981 s each on 4 vCPUs (AMD EPYC, Intel Xeon).", "r²SCAN relaxation of the glass in our DFT code, 6 runs (98 atoms): 135 to 507 s each on 16 vCPUs (AMD EPYC, Intel Xeon).", "levels of the glass in our DFT code, once with HSE06 and twice with dielectric-dependent PBE0, 6 runs (98 atoms): 205 to 414 s each on 16 vCPUs (AMD EPYC).", "melt and quench of the insulator on the channel with PET-MAD, 10 runs (233 atoms): 601 to 1,482 s each on 16 vCPUs (AMD EPYC, Intel Xeon).", "r²SCAN relaxation of the stack in our DFT code, 10 runs (233 atoms): 204 to 470 s each on 16 vCPUs (AMD EPYC, Intel Xeon)."]}